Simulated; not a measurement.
{"material": "amorphous Ta₀.₈Si₀.₂O₂.₄ on GaN", "family": "amorphous insulators on GaN and silicon carbide", "design": {"channel": "GaN", "host": "Ta", "guest": "Si", "share": 0.2, "nitrogen": 0}, "what": "one cell of amorphous Ta₀.₈Si₀.₂O₂.₄", "formula": "Ta24O72Si6", "method": "Quenched from the melt with the learned potential PET-MAD, which also gave the vibrations, and relaxed with its cell in r²SCAN (our DFT code). The gap with vibrations is from one snapshot, so its difference from the gap at rest is noisy. A gap is at Γ. It passes over one filled level for every 20 anions, and up to as many empty ones that are spread over fewer than ten atoms. The optical permittivity is from r²SCAN in VASP.", "check_against_measurements": {"summary": "Barriers for holes were compared with 18 photoemission values from three groups, mostly of simple oxides on GaN. A change of insulator within one group's values was 0.63 eV off, against 1.03 eV for predicting no change, but among the metal oxides alone it was hardly better than predicting no change. Barriers for electrons failed the same check (1.6 eV off, no better than no change), and oxynitrides, the interface's own dipole and the other properties are unchecked.", "properties": {"barrier for holes": {"bar": "missed, with an error in a change of 0.63 eV, where 0.5 was allowed and predicting no change gives 1.03", "least_change_taken_as_resolved": "0.65 eV"}}, "failed": {"barrier for electrons": "an error in a change of 1.63 eV, against a bar of 0.50 and 1.60 for predicting no change"}}, "known_limit": "Against 12 measured cases on GaN and SiC, ten of this method's conduction edges were within about 0.8 eV, as often high as low. MgO's was about 3 eV too low, and that of an oxide of Al and Ti 1.5 eV too high. So a change in the barrier for electrons between insulators was no better than predicting none.", "caveats": ["By our own rule, a cell is partly crystallised if its cations' strongest Bragg peak is over half a perfect crystal's. Glassy ones have 0.15 to 0.4 of it, and some lie between.", "The hybrid's gaps of these glasses can miss those of real films by about 2 eV either way. Silica's is 9.9 eV against a measured 8.9 (Afanas'ev and Stesmans, 2000), and MgO's barriers on GaN are 2.3 eV for holes and 0.1 for electrons, against a measured 1.2 and 2.8 (Supardan and colleagues, 2019)."], "quench_ps": 13.8, "partly_crystallised": false, "density_g_cm3": 6.112, "optical_permittivity_zz": 3.621, "gap_ev": {"r2scan": 4.076, "hse06": 5.176, "dielectric_dependent_pbe0": 6.199, "dielectric_dependent_pbe0_with_vibrations": 5.858}, "cations": {"Si": {"anions_around": 4.0, "median_bond_angstrom": 1.622}, "Ta": {"anions_around": 5.458, "median_bond_angstrom": 1.949}}, "largest_force_left_ev_angstrom": 0.028, "structure_from_learned_potential": {"lattice_angstrom": [[11.532, 0.0, 0.0], [0.0, 11.532, 0.0], [0.0, 0.0, 11.532]], "sites_fractional": [["O", 0.5256, 0.3915, 0.1857], ["O", 0.1482, 0.4767, 0.094], ["O", 0.6008, 0.8425, 0.7869], ["O", 0.5976, 0.0235, 0.0451], ["Ta", 0.4572, 0.2388, 0.7924], ["O", 0.6909, 0.2501, 0.3462], ["O", 0.6481, 0.8465, 0.5608], ["O", 0.7872, 0.0428, 0.4724], ["O", 0.7626, 0.6582, 0.0348], ["Ta", 0.461, 0.4461, 0.3423], ["Si", 0.9231, 0.6262, 0.5883], ["Ta", 0.9204, 0.0614, 0.3855], ["O", 0.388, 0.7563, 0.8655], ["O", 0.7924, 0.6759, 0.5921], ["Si", 0.3204, 0.7924, 0.9869], ["O", 0.9672, 0.616, 0.9043], ["O", 0.5502, 0.0467, 0.4674], ["Ta", 0.6147, 0.3342, 0.0649], ["O", 0.4578, 0.4124, 0.7583], ["O", 0.3026, 0.4516, 0.2861], ["O", 0.6711, 0.4515, 0.9684], ["O", 0.0419, 0.7861, 0.2646], ["O", 0.0809, 0.3449, 0.8686], ["O", 0.4573, 0.1094, 0.2143], ["Ta", 0.6722, 0.9172, 0.4164], ["O", 0.4975, 0.2522, 0.9837], ["Ta", 0.0846, 0.7388, 0.8239], ["Ta", 0.9719, 0.3551, 0.5061], ["O", 0.3753, 0.919, 0.0237], ["O", 0.7643, 0.4142, 0.1982], ["O", 0.7635, 0.8712, 0.1238], ["O", 0.5539, 0.6511, 0.6837], ["O", 0.5541, 0.8389, 0.3321], ["O", 0.6225, 0.2449, 0.7842], ["Ta", 0.7497, 0.0377, 0.1193], ["Si", 0.2395, 0.7891, 0.579], ["O", 0.943, 0.5704, 0.2235], ["Si", 0.7066, 0.7426, 0.1309], ["Ta", 0.5566, 0.1514, 0.3453], ["Ta", 0.1582, 0.8578, 0.3577], ["O", 0.4622, 0.6127, 0.303], ["O", 0.9916, 0.35, 0.2046], ["Ta", 0.0774, 0.486, 0.9475], ["O", 0.7564, 0.6624, 0.8079], ["O", 0.8188, 0.8502, 0.3692], ["Ta", 0.9018, 0.7095, 0.3111], ["Ta", 0.4418, 0.0686, 0.0203], ["Ta", 0.8022, 0.5543, 0.9164], ["Ta", 0.9122, 0.017, 0.8366], ["O", 0.8826, 0.0645, 0.2274], ["O", 0.186, 0.8044, 0.7081], ["O", 0.2967, 0.1304, 0.0811], ["O", 0.8352, 0.1545, 0.7815], ["O", 0.7485, 0.6815, 0.2506], ["O", 0.3499, 0.7123, 0.0969], ["O", 0.3608, 0.7228, 0.6015], ["O", 0.2895, 0.2659, 0.8093], ["O", 0.0558, 0.0989, 0.8187], ["O", 0.8326, 0.4178, 0.8114], ["O", 0.9857, 0.2029, 0.422], ["O", 0.9473, 0.4901, 0.6014], ["O", 0.1826, 0.9967, 0.2546], ["Ta", 0.3488, 0.0579, 0.5691], ["Si", 0.7314, 0.3855, 0.3377], ["O", 0.2217, 0.1125, 0.6476], ["Ta", 0.5291, 0.4943, 0.6413], ["O", 0.6639, 0.034, 0.273], ["O", 0.4644, 0.2835, 0.3805], ["O", 0.4389, 0.4789, 0.5081], ["O", 0.1865, 0.7924, 0.9502], ["O", 0.2574, 0.916, 0.5128], ["O", 0.038, 0.9564, 0.4276], ["O", 0.0895, 0.4286, 0.403], ["O", 0.3329, 0.1036, 0.4099], ["O", 0.5691, 0.751, 0.1172], ["O", 0.8522, 0.0341, 0.9834], ["O", 0.9974, 0.6929, 0.6851], ["O", 0.1612, 0.7355, 0.4751], ["O", 0.0839, 0.3009, 0.6274], ["O", 0.8463, 0.2766, 0.5877], ["Ta", 0.7299, 0.7896, 0.6985], ["Ta", 0.7685, 0.2979, 0.7265], ["O", 0.4406, 0.1813, 0.6413], ["O", 0.7124, 0.2086, 0.0974], ["O", 0.9923, 0.8679, 0.8619], ["O", 0.9495, 0.653, 0.4507], ["Ta", 0.4568, 0.7904, 0.7254], ["O", 0.6277, 0.4668, 0.3786], ["Ta", 0.4458, 0.75, 0.2321], ["Ta", 0.1466, 0.4037, 0.2537], ["O", 0.4324, 0.0858, 0.8601], ["Si", 0.9002, 0.4476, 0.168], ["O", 0.6653, 0.4144, 0.6348], ["O", 0.8257, 0.9155, 0.7284], ["O", 0.191, 0.2491, 0.2604], ["O", 0.9117, 0.4564, 0.0268], ["Ta", 0.283, 0.1182, 0.246], ["O", 0.4168, 0.9382, 0.6668], ["O", 0.852, 0.4097, 0.4008], ["O", 0.1692, 0.5823, 0.8579], ["Ta", 0.1419, 0.2264, 0.7568], ["O", 0.3092, 0.8188, 0.2986]]}, "structure_after_r2scan": {"lattice_angstrom": [[11.665, -0.078, -0.115], [-0.078, 11.413, -0.045], [-0.115, -0.045, 11.558]], "sites_fractional": [["O", 0.5269, 0.3908, 0.1851], ["O", 0.1459, 0.4719, 0.0988], ["O", 0.6004, 0.8516, 0.7759], ["O", 0.596, 0.0279, 0.0435], ["Ta", 0.4577, 0.2394, 0.7932], ["O", 0.6928, 0.2532, 0.3453], ["O", 0.6633, 0.8394, 0.549], ["O", 0.7923, 0.0456, 0.471], ["O", 0.7683, 0.6537, 0.0465], ["Ta", 0.4625, 0.4438, 0.3408], ["Si", 0.9164, 0.6255, 0.5926], ["Ta", 0.921, 0.0544, 0.3798], ["O", 0.3907, 0.7608, 0.8692], ["O", 0.7827, 0.6564, 0.6031], ["Si", 0.3204, 0.7951, 0.9874], ["O", 0.9668, 0.6179, 0.9079], ["O", 0.5637, 0.0445, 0.4638], ["Ta", 0.6181, 0.3391, 0.0661], ["O", 0.461, 0.4134, 0.7572], ["O", 0.3036, 0.4404, 0.2868], ["O", 0.6722, 0.4541, 0.9674], ["O", 0.0456, 0.7824, 0.2666], ["O", 0.0823, 0.3443, 0.8701], ["O", 0.458, 0.1013, 0.2162], ["Ta", 0.6784, 0.9194, 0.4108], ["O", 0.5014, 0.2566, 0.9799], ["Ta", 0.0817, 0.7395, 0.8268], ["Ta", 0.9715, 0.3535, 0.505], ["O", 0.3751, 0.9221, 0.0297], ["O", 0.7633, 0.4166, 0.1975], ["O", 0.7569, 0.8719, 0.1198], ["O", 0.5553, 0.6561, 0.684], ["O", 0.558, 0.8413, 0.3249], ["O", 0.6209, 0.2413, 0.7768], ["Ta", 0.7502, 0.04, 0.1148], ["Si", 0.2357, 0.7803, 0.5805], ["O", 0.9379, 0.5733, 0.227], ["Si", 0.7041, 0.7405, 0.1343], ["Ta", 0.5625, 0.1497, 0.3432], ["Ta", 0.1639, 0.8549, 0.3585], ["O", 0.4602, 0.6107, 0.3007], ["O", 0.9883, 0.3499, 0.2088], ["Ta", 0.0752, 0.4846, 0.9527], ["O", 0.7523, 0.6708, 0.8201], ["O", 0.8326, 0.8687, 0.3574], ["Ta", 0.9025, 0.7144, 0.3129], ["Ta", 0.4422, 0.0733, 0.0219], ["Ta", 0.8036, 0.5575, 0.9201], ["Ta", 0.9111, 0.0172, 0.8354], ["O", 0.8826, 0.0687, 0.222], ["O", 0.1823, 0.7967, 0.708], ["O", 0.3022, 0.142, 0.0827], ["O", 0.836, 0.1573, 0.7801], ["O", 0.7463, 0.69, 0.2595], ["O", 0.3472, 0.7113, 0.0951], ["O", 0.3575, 0.7176, 0.606], ["O", 0.2904, 0.2656, 0.8057], ["O", 0.0548, 0.0991, 0.818], ["O", 0.8291, 0.4223, 0.8103], ["O", 0.9803, 0.201, 0.4225], ["O", 0.9554, 0.4923, 0.5993], ["O", 0.1935, 0.9871, 0.2442], ["Ta", 0.3403, 0.0578, 0.5713], ["Si", 0.7323, 0.3901, 0.3376], ["O", 0.2152, 0.1117, 0.6456], ["Ta", 0.5296, 0.496, 0.6405], ["O", 0.6678, 0.0375, 0.2677], ["O", 0.4666, 0.279, 0.3762], ["O", 0.441, 0.476, 0.5055], ["O", 0.1883, 0.799, 0.9487], ["O", 0.2541, 0.909, 0.5159], ["O", 0.0493, 0.9616, 0.4192], ["O", 0.0916, 0.4251, 0.4052], ["O", 0.334, 0.0977, 0.4113], ["O", 0.5682, 0.7396, 0.116], ["O", 0.8491, 0.0345, 0.9797], ["O", 0.9861, 0.699, 0.6903], ["O", 0.1601, 0.7268, 0.4731], ["O", 0.0806, 0.2996, 0.6286], ["O", 0.8428, 0.2813, 0.5861], ["Ta", 0.7263, 0.7855, 0.6973], ["Ta", 0.7666, 0.2985, 0.7238], ["O", 0.4358, 0.1803, 0.6412], ["O", 0.7137, 0.2116, 0.0936], ["O", 0.9932, 0.8709, 0.865], ["O", 0.9385, 0.6669, 0.4584], ["Ta", 0.4538, 0.7926, 0.7274], ["O", 0.6284, 0.469, 0.3776], ["Ta", 0.4459, 0.7493, 0.2299], ["Ta", 0.146, 0.3957, 0.2577], ["O", 0.4302, 0.0853, 0.861], ["Si", 0.8995, 0.448, 0.1701], ["O", 0.6622, 0.4158, 0.6343], ["O", 0.8249, 0.9127, 0.7273], ["O", 0.1828, 0.238, 0.2652], ["O", 0.9123, 0.4558, 0.029], ["Ta", 0.2858, 0.1157, 0.2451], ["O", 0.4131, 0.9391, 0.667], ["O", 0.8534, 0.4148, 0.4003], ["O", 0.1645, 0.5845, 0.8649], ["Ta", 0.1409, 0.2269, 0.7573], ["O", 0.3134, 0.8124, 0.3039]]}, "run_times": ["r²SCAN and HSE06 on the channel's crystal in our DFT code (4 atoms): 11 s on 16 vCPUs (Intel Xeon).", "melt, quench and vibrations of the glass with PET-MAD, 6 runs (102 atoms): 1,055 to 2,287 s each on 4 vCPUs (AMD EPYC, Intel Xeon).", "r²SCAN relaxation of the glass in our DFT code, 6 runs (102 atoms): 179 to 364 s each on 16 vCPUs (AMD EPYC, Intel Xeon).", "levels of the glass in our DFT code, once with HSE06 and twice with dielectric-dependent PBE0, 6 runs (102 atoms): 189 to 661 s each on 16 vCPUs (AMD EPYC, Intel Xeon).", "melt and quench of the insulator on the channel with PET-MAD, 10 runs (279 atoms): 1,370 to 1,750 s each on 16 vCPUs (AMD EPYC).", "r²SCAN relaxation of the stack in our DFT code, 10 runs (369 atoms): 388 to 799 s each on 16 vCPUs (AMD EPYC, Intel Xeon)."]}